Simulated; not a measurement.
{"formula": "BaYCuTe3", "space_group": "Cmcm", "property": "orbital make-up of the electronic states", "method": {"name": "r²SCAN+rVV10, with Löwdin's projections of the states", "program": "our DFT code", "known_error": "In our tests on 61 crystals, our DFT code and VASP agreed within 0.05 eV on a centre and 1 point on a share nine times in ten, but another choice of orbitals often changes a share by 10 to 60% of itself, and typically moves a centre by 0.1 eV, or by 0.3 for an early metal's d and 0.7 for a metal's p."}, "notes": ["Our DFT code projects the states on free atoms' orbitals, made orthogonal by Löwdin's method, and our own script averages over energy, so counts and shares are approximate.", "A shell's centre is the mean energy of the middle 80% of its filled states, over all its element's atoms, and its marks are the means around their 10% and 90% points. Its count includes its share of the bonds, so a formally empty shell has one too.", "Energies are from the valence-band top, and states are counted down to −12 eV, or −17 for Ba 5p, Y 4d, Te 5s and Te 5p. A shell may have gaps between its marks, so its centre is a mean and needn't be a level. Weight in a distant band can pull a mark far out, and the centre too.", "The shares of the highest filled and the lowest empty state are means over any states that are degenerate with them. Those within 0.3 eV can differ, since a flatter band nearby can outweigh that state.", "The rest of the states lies in shells that aren't named, such as most elements' outer s, or in no orbital, as between the atoms. Most metals' empty p shells aren't projected on, so their neighbours' counts and shares take in part of that weight.", "The empty d shell of Ba is projected on for the shares, and not for the counts.", "The d shells of Ba and Y are wide enough to take in part of the neighbours' states, so their weight in the filled states can be too high.", "These states are calculated without spin–orbit coupling, which would split Ba 5p and Te 5p.", "The remaining notes are on the crystal's structure and ground state.", "r²SCAN+rVV10 puts Cu's and Ag's filled d levels too high, so such a compound's gap is typically 0.6 to 1.1 eV too narrow, and can close.", "With spin–orbit coupling a gap in r²SCAN+rVV10 is usually too narrow, so it needn't be nearer the real one than the gap without."], "values": {"filled_shells": {"Ba 5p": {"electrons_per_atom": 6.0, "centre_eV": -13.7, "lower_mark_eV": -13.9, "upper_mark_eV": -13.1}, "Y 4d": {"electrons_per_atom": 1.9, "centre_eV": null, "lower_mark_eV": null, "upper_mark_eV": -1.2}, "Cu 3d": {"electrons_per_atom": 9.8, "centre_eV": -2.18, "lower_mark_eV": -3.2, "upper_mark_eV": -1.0}, "Te 5s": {"electrons_per_atom": 1.8, "centre_eV": -10.97, "lower_mark_eV": -11.6, "upper_mark_eV": -9.6}, "Te 5p": {"electrons_per_atom": 4.9, "centre_eV": -2.6, "lower_mark_eV": -4.2, "upper_mark_eV": -0.9}}, "shares_within_0.3_eV_of_the_valence_band_top_percent": {"Te 5p": 71, "Cu 3d": 23, "Y 4d": 3, "Ba 5d": 2, "the rest": 2}, "shares_within_0.3_eV_of_the_conduction_band_bottom_percent": {"Y 4d": 51, "Ba 5d": 32, "Te 5p": 6, "Cu 3d": 3, "the rest": 7}, "shares_of_the_highest_filled_state_percent": {"Te 5p": 76, "Cu 3d": 22, "the rest": 1}, "shares_of_the_lowest_empty_state_percent": {"Y 4d": 50, "Ba 5d": 33, "Cu 3d": 5, "Te 5p": 4, "the rest": 7}}, "structure": {"cell": {"a": 4.409, "b": 14.791, "c": 11.357}, "sites": [["Ba", "4c", 0, 0.2506, 0.25], ["Y", "4a", 0, 0, 0], ["Cu", "4c", 0, 0.5335, 0.25], ["Te", "4c", 0, 0.9307, 0.25], ["Te", "8f", 0, 0.3625, 0.5612]], "relaxed_in": "r²SCAN+rVV10", "starting_structure": "a measured one from the Crystallography Open Database"}, "ground_state": {"method": "r²SCAN+rVV10", "program": "our DFT code", "energy_above_hull_meV_per_atom": 0, "magnetic_order": "none"}, "notes_on_the_results": {"notes": ["Part of Y 4d lies far down, among the s bands, which pull its lower mark down to −9.5 eV, and can pull its centre too, which comes out at −3.15 eV, so neither is given as a value.", "The highest energy at which Ba 5p holds most of the states is −13.50 eV, and the next band begins 1.55 eV above that."]}, "run_times": {"this_property": ["Our DFT code, r²SCAN+rVV10 single point with density of states, 2 runs (12 atoms, 147 k-points, 845-point k-mesh for the density of states): 40 to 42 s each on 16 vCPUs (AMD EPYC).", "Of these, the runs added for the analysis of the shells used 11 vCPU-minutes.", "Of these, the runs added for the analysis of the band edges used 11 vCPU-minutes."]}}